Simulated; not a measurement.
{"material": "amorphous SiO₂/largely crystalline HfO₂ with an oxide layer of Ac, at 3.6×10¹⁴ cations/cm²", "family": "thinner and thicker dipole layers between amorphous silica and largely crystalline hafnia", "design": {"dopant": "Ac", "codopant": null, "share": 50, "cations": 4}, "added_cations_1e14_per_cm2": {"Ac": 3.63}, "method": "Learned potentials made this structure. NEP89 quenched the two films, and PET-MAD relaxed them, and then, with every mass set to 25 u, melted the middle of the stack at 5000 K, held it at 3200 K for 4.5 ps, cooled it to 1400 K in 9 ps and then to 100 K, and relaxed it. r²SCAN at 500 eV (PAW, Γ point, dipole correction) then relaxed it for up to 12 steps, towards 0.12 eV/Å. Atoms tagged 0 stayed where the potentials put them, and those tagged 2 moved as one body. The undoped stacks' and crystalline oxides' values were calculated beforehand in the DFT code, with the same PAW files. A threshold shift is the vacuum step of a blank, which is the same stack with a layer of HfO₂, less this stack's. The blank's layer has as many cations as this one. What HSE06 adds to the blank is taken from a blank with eight. No cell was tested for whether bonds still join the silica to the hafnia.", "check_against_measurements": "At this dose the method failed its check. With La, Al and Y, mean shifts from the blank were 0.165 V off, where predicting no shift gives 0.166, though the three came out in the measured order. From the stack with no layer, which wasn't the check's zero, they were 0.05 V off. The measured values were interpolated or scaled from other doses, and the other elements and quantities are unchecked at this one. No measured shift was compared for Ac.", "limits": "There is no silicon channel, gate metal or fixed charge, and the layer was put at the interface by hand. The potentials have no explicit long-range electrostatics. PET-MAD's energies favour large dipoles more than r²SCAN's do, so it probably exaggerates differences between layers. The slab's free faces can set its gap. The melt's height is fixed by an assumed volume for each oxide, which the added thickness mostly repeats.", "note": "This is one small glass. Its step scatters from glass to glass by 0.6 to 1.2 V, depending on the layer, so only the mean of many is a prediction. A state's shares are as the DFT code divides it among the atoms, and another division would give other shares.", "zero_of_the_shifts": "The blank only adds HfO₂ to HfO₂, which should shift nothing, yet its vacuum step lies 0.21 ± 0.05 V from that of the stack with no layer, for an unknown cause. So the zero of these shifts is unsure by about that much, and those from the blank were mostly more negative than the measured ones.", "threshold_shift_of_all_cells_V": {"mean": -0.321, "standard_error": 0.074, "cells": 128, "mean_from_the_stack_with_no_layer": -0.108}, "r2SCAN": {"vacuum_step_hafnia_less_silica_eV": -0.346, "slab_gap_eV": 4.114, "highest_filled_state_shares": {"O": 0.94, "Si": 0.01, "Hf": 0.05, "Ac": 0.01}, "lowest_empty_state_shares": {"O": 0.66, "Si": 0.26, "Hf": 0.0, "Ac": 0.07}, "threshold_shift_V": -1.491, "largest_force_left_eV_per_angstrom": 0.053, "dopants": {"Ac": {"effective_coordination_number": 6.33, "oxygen_bond_angstrom": 2.573, "share_of_its_oxygens_on_Si": 0.62, "share_of_its_oxygens_on_Hf": 0.58}}, "Si_O_Si_bridges": 42, "oxygens_on_one_Si": 12, "O_O_bonds": 0}, "structure_from_the_learned_potentials": {"cell_angstrom": [10.5, 10.5, 28.0], "elements": "O Si Si O O Si Si O O Si O O O O O O Si Si O O O O O Si O O O O O Si O O Si Si Si O O O O O Si O Si O O Si O Si O O O O O O Si Si Si O Si O Si O O O O O Si Si Si O O O O O O O Hf O O Hf Hf O Hf O Hf O O Hf O O O Hf O O Hf O Hf O O Hf O O O O Hf O O O Hf Hf O O O Hf O Hf O Hf O O O Hf O Hf O Hf O O O Hf O O Hf O O Hf O Hf O O O Hf O O O Ac O Ac O O O Ac Ac O", "tags": "0111011010010010000011001111000001011000110100110100011000110100110110001221211212112121121222211112112222122112222121112112211212111221221121221111111111", "positions_angstrom": [[3.617, 1.126, 7.334], [0.846, 2.716, 10.472], [6.938, 1.772, 10.97], [7.887, 0.83, 10.08], [2.63, 7.328, 5.508], [7.374, 6.015, 11.627], [2.961, 1.149, 14.786], [6.095, 4.151, 5.745], [8.118, 7.166, 12.518], [1.507, 3.139, 6.13], [9.418, 0.23, 5.962], [1.74, 0.549, 13.866], [2.141, 4.634, 5.892], [0.182, 6.115, 5.954], [6.139, 2.857, 10.096], [10.441, 2.784, 5.798], [6.279, 2.517, 5.935], [1.749, 6.162, 6.284], [7.219, 9.412, 6.813], [8.988, 1.961, 7.884], [4.231, 0.811, 13.726], [0.279, 4.182, 9.88], [2.459, 2.173, 5.234], [8.832, 9.543, 6.914], [6.106, 6.548, 10.758], [0.242, 9.487, 11.498], [0.149, 6.682, 10.856], [1.935, 8.311, 9.961], [9.32, 8.074, 6.518], [2.61, 7.685, 8.603], [4.846, 8.746, 6.275], [6.202, 2.205, 7.534], [6.778, 5.261, 6.735], [8.922, 7.137, 13.965], [9.443, 6.507, 6.89], [10.408, 1.462, 9.967], [7.923, 2.478, 12.08], [1.699, 2.822, 7.725], [9.465, 6.393, 8.521], [7.808, 2.2, 5.483], [0.91, 8.037, 11.259], [4.476, 8.632, 10.953], [3.26, 8.761, 6.051], [1.825, 7.931, 12.632], [5.09, 1.649, 5.218], [9.194, 1.832, 6.26], [2.423, 2.063, 9.922], [5.857, 1.047, 13.519], [9.324, 9.931, 8.413], [8.473, 5.296, 10.659], [3.969, 6.852, 8.917], [2.619, 8.9, 7.529], [6.53, 4.688, 8.235], [6.962, 0.076, 14.092], [7.351, 3.476, 13.315], [3.077, 2.262, 8.362], [6.088, 8.315, 7.181], [6.265, 6.781, 6.69], [9.884, 5.594, 9.916], [2.555, 2.693, 15.181], [3.602, 1.123, 5.704], [0.806, 2.66, 12.075], [8.343, 5.433, 6.391], [1.749, 6.509, 7.891], [5.833, 0.943, 11.833], [10.301, 6.267, 13.904], [5.746, 3.326, 8.612], [9.18, 0.902, 9.088], [5.124, 7.575, 9.946], [5.972, 8.356, 8.813], [3.092, 10.142, 5.201], [4.138, 3.494, 8.462], [2.714, 8.971, 15.277], [0.259, 7.852, 20.776], [0.308, 9.604, 22.73], [6.746, 9.608, 19.161], [1.674, 9.602, 21.256], [6.943, 1.205, 17.021], [6.748, 2.63, 19.236], [6.923, 2.595, 21.274], [10.418, 7.889, 18.578], [5.511, 0.85, 20.786], [8.272, 2.702, 16.522], [4.338, 2.33, 18.448], [9.514, 4.346, 22.366], [9.218, 7.651, 17.014], [8.366, 9.6, 22.796], [10.441, 4.344, 18.576], [1.357, 4.187, 17.073], [8.034, 4.345, 20.987], [7.923, 6.611, 15.09], [6.923, 6.096, 21.274], [3.109, 9.6, 22.79], [8.368, 6.099, 22.796], [1.674, 2.601, 21.253], [1.469, 9.514, 19.091], [5.462, 8.041, 18.646], [3.597, 0.758, 16.238], [3.69, 7.557, 17.809], [6.926, 9.597, 21.269], [1.222, 7.905, 16.971], [3.855, 4.636, 17.608], [5.553, 2.595, 22.746], [5.507, 4.345, 20.788], [1.672, 6.102, 21.255], [2.789, 7.852, 20.972], [8.495, 3.544, 14.421], [8.037, 7.847, 20.982], [9.513, 7.848, 22.366], [5.563, 4.175, 18.604], [6.546, 7.759, 17.055], [5.508, 7.841, 20.787], [8.367, 2.595, 22.799], [9.515, 0.849, 22.364], [5.553, 6.094, 22.746], [2.693, 9.535, 17.247], [0.257, 4.351, 20.774], [2.68, 2.553, 17.367], [9.469, 9.772, 18.382], [9.254, 5.999, 18.838], [0.31, 2.601, 22.731], [0.122, 0.822, 18.714], [6.818, 4.243, 17.029], [4.256, 4.349, 22.368], [5.552, 9.598, 22.737], [2.49, 6.061, 17.27], [1.353, 6.068, 18.986], [2.791, 0.85, 20.97], [9.356, 1.304, 15.517], [4.256, 7.848, 22.368], [6.395, 6.071, 19.01], [4.395, 9.883, 18.306], [5.776, 0.885, 18.644], [2.787, 4.354, 20.972], [0.309, 6.099, 22.732], [1.306, 7.77, 14.655], [0.262, 0.855, 20.774], [4.257, 0.848, 22.366], [9.444, 2.468, 18.235], [1.452, 2.646, 19.116], [8.04, 0.848, 20.979], [7.911, 6.13, 17.148], [3.11, 2.601, 22.782], [3.11, 6.102, 22.787], [6.858, 4.85, 12.64], [0.519, 4.12, 14.676], [2.093, 6.046, 15.251], [8.012, 9.583, 16.255], [1.448, 0.827, 17.248], [9.667, 8.641, 14.284], [9.379, 4.537, 16.707], [9.855, 0.564, 13.172], [3.022, 10.219, 11.711], [6.086, 2.627, 13.895]]}, "structure_after_r2SCAN": {"cell_angstrom": [10.5, 10.5, 28.0], "elements": "O Si Si O O Si Si O O Si O O O O O O Si Si O O O O O Si O O O O O Si O O Si Si Si O O O O O Si O Si O O Si O Si O O O O O O Si Si Si O Si O Si O O O O O Si Si Si O O O O O O O Hf O O Hf Hf O Hf O Hf O O Hf O O O Hf O O Hf O Hf O O Hf O O O O Hf O O O Hf Hf O O O Hf O Hf O Hf O O O Hf O Hf O Hf O O O Hf O O Hf O O Hf O Hf O O O Hf O O O Ac O Ac O O O Ac Ac O", "tags": "0111011010010010000011001111000001011000110100110100011000110100110110001221211212112121121222211112112222122112222121112112211212111221221121221111111111", "positions_angstrom": [[3.617, 1.126, 7.334], [0.843, 2.685, 10.426], [6.883, 1.681, 10.861], [7.802, 0.758, 9.942], [2.63, 7.328, 5.508], [7.372, 5.869, 11.509], [2.984, 0.949, 14.615], [6.095, 4.151, 5.745], [8.122, 7.052, 12.331], [1.507, 3.139, 6.13], [9.418, 0.23, 5.962], [1.752, 0.414, 13.68], [2.141, 4.634, 5.892], [0.182, 6.115, 5.954], [6.11, 2.85, 10.086], [10.441, 2.784, 5.798], [6.279, 2.517, 5.935], [1.749, 6.162, 6.284], [7.219, 9.412, 6.813], [8.988, 1.961, 7.884], [4.277, 0.588, 13.606], [0.292, 4.113, 9.76], [2.459, 2.173, 5.234], [8.832, 9.543, 6.914], [6.116, 6.399, 10.632], [0.025, 9.355, 11.35], [0.194, 6.552, 10.789], [1.889, 8.315, 9.906], [9.32, 8.074, 6.518], [2.61, 7.685, 8.603], [4.846, 8.746, 6.275], [6.202, 2.205, 7.534], [6.778, 5.261, 6.735], [8.937, 6.961, 13.768], [9.443, 6.507, 6.89], [10.366, 1.429, 9.994], [7.906, 2.338, 11.947], [1.699, 2.822, 7.725], [9.465, 6.393, 8.521], [7.808, 2.2, 5.483], [0.822, 7.983, 11.162], [4.516, 8.514, 10.979], [3.26, 8.761, 6.051], [1.786, 7.911, 12.48], [5.09, 1.649, 5.218], [9.194, 1.832, 6.26], [2.404, 2.017, 9.887], [5.864, 0.89, 13.338], [9.324, 9.931, 8.413], [8.483, 5.137, 10.561], [3.969, 6.852, 8.917], [2.619, 8.9, 7.529], [6.53, 4.688, 8.235], [7.057, -0.047, 13.79], [7.338, 3.318, 13.19], [3.077, 2.262, 8.362], [6.088, 8.315, 7.181], [6.265, 6.781, 6.69], [9.892, 5.507, 9.858], [2.647, 2.512, 14.959], [3.602, 1.123, 5.704], [0.815, 2.704, 12.018], [8.343, 5.433, 6.391], [1.749, 6.509, 7.891], [5.758, 0.836, 11.657], [10.316, 6.107, 13.659], [5.746, 3.326, 8.612], [9.163, 0.888, 9.078], [5.149, 7.51, 9.933], [5.972, 8.356, 8.813], [3.092, 10.142, 5.201], [4.138, 3.494, 8.462], [2.725, 8.81, 15.024], [0.264, 7.591, 20.446], [0.313, 9.342, 22.401], [6.745, 9.355, 18.808], [1.679, 9.34, 20.926], [6.859, 0.976, 16.7], [6.761, 2.371, 18.903], [6.928, 2.334, 20.944], [10.408, 7.632, 18.286], [5.517, 0.589, 20.456], [8.258, 2.455, 16.325], [4.323, 2.108, 18.234], [9.52, 4.085, 22.036], [9.202, 7.389, 16.746], [8.372, 9.338, 22.466], [10.439, 4.114, 18.279], [1.352, 3.967, 16.774], [8.039, 4.084, 20.658], [7.922, 6.354, 14.832], [6.928, 5.835, 20.944], [3.115, 9.339, 22.46], [8.374, 5.838, 22.466], [1.679, 2.34, 20.923], [1.469, 9.267, 18.784], [5.448, 7.776, 18.338], [3.633, 0.563, 16.065], [3.684, 7.301, 17.502], [6.931, 9.336, 20.94], [1.211, 7.662, 16.674], [3.846, 4.368, 17.309], [5.558, 2.334, 22.417], [5.512, 4.083, 20.458], [1.678, 5.841, 20.926], [2.794, 7.591, 20.642], [8.519, 3.262, 14.252], [8.042, 7.586, 20.653], [9.518, 7.587, 22.036], [5.56, 3.915, 18.296], [6.501, 7.461, 16.748], [5.514, 7.58, 20.457], [8.372, 2.334, 22.47], [9.52, 0.587, 22.035], [5.559, 5.832, 22.417], [2.691, 9.304, 16.994], [0.262, 4.089, 20.445], [2.698, 2.357, 17.116], [9.474, 9.51, 18.112], [9.254, 5.761, 18.585], [0.315, 2.34, 22.402], [0.103, 0.58, 18.377], [6.786, 4.0, 16.718], [4.261, 4.088, 22.038], [5.557, 9.336, 22.407], [2.5, 5.806, 16.961], [1.361, 5.828, 18.682], [2.796, 0.588, 20.64], [9.355, 1.015, 15.431], [4.261, 7.587, 22.038], [6.407, 5.807, 18.716], [4.376, 9.608, 18.06], [5.732, 0.634, 18.327], [2.792, 4.093, 20.642], [0.314, 5.838, 22.403], [1.288, 7.596, 14.484], [0.267, 0.594, 20.444], [4.262, 0.587, 22.037], [9.434, 2.24, 18.025], [1.456, 2.397, 18.807], [8.045, 0.586, 20.65], [7.903, 5.864, 16.878], [3.116, 2.339, 22.453], [3.115, 5.841, 22.458], [6.868, 4.708, 12.535], [0.591, 3.93, 14.36], [2.14, 5.862, 14.956], [7.94, 9.325, 16.044], [1.438, 0.59, 16.932], [9.645, 8.453, 14.134], [9.358, 4.29, 16.477], [9.722, 0.413, 13.075], [3.004, 10.114, 11.631], [6.055, 2.472, 13.737]]}, "run_times": ["melt and quench of 2 cells with the learned potential PET-MAD, 64 runs (154 atoms): 1,925 to 4,629 s each on 4 vCPUs (AMD EPYC, Intel Xeon).", "r²SCAN relaxation, 128 runs (154 atoms): 229 to 1,231 s each on 16 vCPUs (AMD EPYC, Intel Xeon).", "HSE06 single point, 4 runs (154 atoms): 626 to 1,275 s each on 16 vCPUs (AMD EPYC)."]}